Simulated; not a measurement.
{"series": "The residual resistivity of HfN (rock salt) with H on sites of N", "what_changes": "their number", "about": "These values are gathered from the members' own records, and the series may have further members that aren't given here. A pair of members is compared in the methods that have both. The methods disagree on it if two put it in opposite orders, each by more than any stated margin, and it's otherwise too close to tell if one is within that margin. Signs are counted likewise. A percentage is null where the mean size is within the margin. Agreement between methods doesn't show that they're right.", "quantities": [{"quantity": "the residual resistivity, in µΩ·cm", "methods_and_checks": ["The Kubo–Greenwood formula on plane-wave DFT in VASP, with our own extrapolation from an added scattering rate η to none, in three random supercells of about 200 sites, with their atoms at rest after relaxations by a learned potential and then PBEsol. The cells' scatter leaves a value unsure by several per cent or more, in all the methods alike, so close members' order is unsure. We didn't calculate whether a crystal would hold so much disorder. We compared about 680 of our results with about 3 defects for each 100 sites, in PBEsol, with the dilute limit by another method and program, which they needn't match exactly. In hosts with ample carriers, about 530 defects with no spin gave a median of 0.99 times that limit, with four fifths between 0.78 and 1.22 times, and all between 0.3 and 2.5. Another 70 weak scatterers, whose limit is under 5 µΩ·cm, gave 0.8 to 2.3 times, and 34 that were run with spin 0.2 to 1.9. In semimetals and other hosts with few carriers, 46 gave 0.1 to 3.3 times. That leaves out the cases that we call unresolved and ten whose guests lay in another place, and no larger amount was compared. The functionals share these errors, so their spread is no bound on them. This method narrowly passed its lab check on crystals. r²SCAN (or PBEsol, for three with moments) was off by a factor of 1.32 on average, where our limit for passing is 1.35, against the measured residual resistivities of 21 crystals with 2 to 26% of vacancies or solutes. It gave 0.6 to 1.3 times the measured value, but 3.5 times for one nitride whose perfect crystal is unstable. It put in the right order all ten pairs that differ only in amount, and whose measured values differ by over 20%. None had interstitials or exchanged atoms, and none was of NiAl, TiN, Ru, Mo, Rh or Ir."], "members": [{"member": "2.9 for each 100 of all its sites, which is 6% of its N sites", "r²SCAN": 29.1, "PBEsol": 29.1, "LDA": 29.0}, {"member": "5.8 for each 100 of all its sites, which is 12% of its N sites", "r²SCAN": 66.6, "PBEsol": 65.0, "LDA": 64.8}, {"member": "12.0 for each 100 of all its sites, which is 24% of its N sites", "r²SCAN": 156.0, "PBEsol": 150.0, "LDA": 150.0}], "agreement": {"margin": 2.0, "all methods": {"on_each_member's_sign": {"agree": 3, "disagree": 0}, "on_each_pair's_order": {"agree": 3, "disagree": 0}}, "PBEsol against r²SCAN": {"on_each_member's_sign": {"agree": 3, "disagree": 0}, "on_each_pair's_order": {"agree": 3, "disagree": 0}, "mean_difference": -2.53, "mean_absolute_difference_as_percent_of_the_mean_size": 3.0, "mean_absolute_difference_in_changes_between_members_as_percent_of_their_mean_size": 4.7}, "LDA against r²SCAN": {"on_each_member's_sign": {"agree": 3, "disagree": 0}, "on_each_pair's_order": {"agree": 3, "disagree": 0}, "mean_difference": -2.63, "mean_absolute_difference_as_percent_of_the_mean_size": 3.1, "mean_absolute_difference_in_changes_between_members_as_percent_of_their_mean_size": 4.6}}}]}